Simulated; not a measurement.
{"formula": "SnSO4", "space_group": "P2_1/c", "property": "band gap under pressure", "method": {"name": "r²SCAN, from cells of slightly less and more volume with the shape and atoms relaxed, at 0 K", "program": "dft", "known_error": "In our tests of r²SCAN on nine mostly stiff crystals without moments, the gap's dE/d ln V was on average 1.0 eV from the measured one and its dE/dP 7 meV per GPa, though a soft crystal's error per GPa can be many times that."}, "notes": ["The slopes leave out spin–orbit coupling, which can change them.", "The remaining notes are on the crystal's structure and ground state.", "A crystal with this formula and space group has been made, but this one began from another, predicted structure, and needn't have the same arrangement of atoms.", "The gap in r²SCAN is typically 20 to 30% too narrow, by our tests."], "caution": "Some of these results are doubtful; see the notes after them.", "structure": {"cell": {"a": 5.233, "b": 7.53, "c": 9.234, "beta": 92.73}, "sites": [["Sn", "4e", 0.2161, 0.2516, 0.1914], ["S", "4e", 0.255, 0.6875, 0.5935], ["O", "4e", 0.0397, 0.6932, 0.1312], ["O", "4e", 0.2179, 0.6281, 0.4433], ["O", "4e", 0.2588, 0.5366, 0.6992], ["O", "4e", 0.5005, 0.2151, 0.3854]], "relaxed_in": "r²SCAN", "starting_structure": "a calculated one from the Alexandria database"}, "values": {"gap_slope_with_pressure_meV_per_GPa": null, "gap_slope_with_log_volume_eV": null, "least_direct_gap_slope_with_log_volume_eV": null, "hydrostatic_bulk_modulus_GPa": null}, "ground_state": {"method": "r²SCAN", "program": "dft", "energy_above_hull_meV_per_atom": 45, "band_gap_eV": 4.74, "band_gap_with_spin_orbit_eV": 4.71, "magnetic_order": "none"}, "notes_on_the_results": {"notes": ["With 2% less and more volume (steps of 0.02 in ln V), and the shape and atoms relaxed, the pressure changes by +0.18 and −0.21 GPa, which is a bulk modulus of 9.8 GPa. Each 1% of volume changes a by −0.08%, b by 0.64% and c by 0.46%, and the angles too. Since layers, chains and molecules are too easily squeezed without dispersion forces, that modulus can't be trusted, and nor can a slope per GPa, so neither counts as a result.", "The r²SCAN gap changes by −9 meV when squeezed and by −5 meV when stretched. Those make no single slope. The squeezed side alone gives a dE/d ln V of 0.45 eV and the stretched side −0.24, and neither counts as a result.", "The least direct gap changes by −3 meV when squeezed and by −7 meV when stretched. Those make no single slope. The squeezed side alone gives a dE/d ln V of 0.15 eV and the stretched side −0.35, and neither counts as a result."]}, "run_times": {"this_property": ["r²SCAN relaxation in a fixed cell, 9 runs (24 atoms, 112 k-points): from 21 s (1 step) to 75 s (8 steps) on 16 vCPUs (Intel Xeon), summing to 6.9 min.", "r²SCAN single point with band energies, 3 runs (24 atoms, 36 k-points): from 12 s (bands at 35 k-points) to 14 s (bands at 50 k-points) on 16 vCPUs (Intel Xeon), summing to 38 s.", "Together these used 2.0 vCPU-hours."]}}